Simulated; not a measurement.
{"formula": "Y5ScN6", "space_group": "C2/m", "property": "electric field gradients and quadrupole couplings", "method": {"name": "r²SCAN", "program": "dft", "known_error": "In our tests on 74 crystals, 83 quadrupole couplings of various elements lay typically 10% from the measured ones, and within 25% four times in five, though small ones can be far off."}, "notes": ["The gradients are for atoms at rest. Vzz is the tensor's principal value of largest size. A coupling is the size of eQVzz/h, for the isotope's tabulated quadrupole moment Q (Stone, IAEA, INDC(NDS)-0833, 2021). A site's number counts its element's sites in the structure's order."], "structure": {"cell": {"a": 5.923, "b": 10.26, "c": 5.92, "beta": 109.47}, "sites": [["Y", "2a", 0, 0, 0], ["Y", "4g", 0, 0.335, 0], ["Y", "4h", 0, 0.1669, 0.5], ["Sc", "2d", 0, 0.5, 0.5], ["N", "4i", 0.2568, 0, 0.7452], ["N", "8j", 0.2443, 0.3375, 0.7455]], "relaxed_in": "r²SCAN", "starting_structure": "a calculated one from the Alexandria database"}, "values": {"sites": {"Y1": {"Vzz_1e21_V_per_m2": 4.11, "asymmetry": 0.55}, "Y2": {"Vzz_1e21_V_per_m2": -2.31, "asymmetry": 0.14}, "Y3": {"Vzz_1e21_V_per_m2": 1.03, "asymmetry": 0.01}, "Sc": {"Vzz_1e21_V_per_m2": -0.076, "asymmetry": 0.04, "Vzz_axis": "at 51° to its shortest bond (to N)", "isotope": "45Sc", "quadrupole_coupling_size_MHz": 0.404, "highest_NQR_line_MHz": 0.086}, "N1": {"Vzz_1e21_V_per_m2": 0.96, "asymmetry": 0.36, "isotope": "14N", "quadrupole_coupling_size_MHz": 0.475, "highest_NQR_line_MHz": 0.398}, "N2": {"Vzz_1e21_V_per_m2": 1.0, "asymmetry": 0.19, "isotope": "14N", "quadrupole_coupling_size_MHz": 0.492, "highest_NQR_line_MHz": 0.392}}}, "ground_state": {"method": "r²SCAN", "program": "dft", "energy_above_hull_meV_per_atom": 35, "magnetic_order": "none"}, "notes_on_the_results": {"notes": ["The remaining notes are on the crystal's structure and ground state.", "At its size, the gap in r²SCAN is typically 20 to 40% too narrow, by our tests, and can be under half the real one."]}, "run_times": {"this_property": ["r²SCAN single point with electric field gradients (12 atoms, 240 k-points): 12 s on 4 vCPUs (AMD EPYC)."]}}